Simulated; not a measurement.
{"material": "amorphous Ti₀.₇Mg₀.₃O₁.₇ on 4H-SiC", "family": "amorphous insulators on GaN and silicon carbide", "design": {"channel": "4H-SiC", "host": "Ti", "guest": "Mg", "share": 0.3, "nitrogen": 0}, "what": "one periodic stack of amorphous Ti₀.₇Mg₀.₃O₁.₇ and 4H-SiC(0001), with two interfaces", "formula": "Mg11Ti26C120H24O75Si120", "method": "Quenched from the melt with the learned potential PET-MAD, and partly relaxed in r²SCAN with the channel's inner planes held. The barriers use this stack's line-up, HSE06 edges for the channel, and dielectric-dependent PBE0 edges for the vibrating glass. The channel is two mirrored halves, whose backs are capped with hydrogen and face each other across a gap.", "check_against_measurements": {"summary": "Barriers for holes were compared with 18 photoemission values from three groups, mostly of simple oxides on GaN. A change of insulator within one group's values was 0.63 eV off, against 1.03 eV for predicting no change, but among the metal oxides alone it was hardly better than predicting no change. Barriers for electrons failed the same check (1.6 eV off, no better than no change), and oxynitrides, the interface's own dipole and the other properties are unchecked.", "properties": {"barrier for holes": {"bar": "missed, with an error in a change of 0.63 eV, where 0.5 was allowed and predicting no change gives 1.03", "least_change_taken_as_resolved": "0.65 eV"}}, "failed": {"barrier for electrons": "an error in a change of 1.63 eV, against a bar of 0.50 and 1.60 for predicting no change"}}, "known_limit": "Against 12 measured cases on GaN and SiC, ten of this method's conduction edges were within about 0.8 eV, as often high as low. MgO's was about 3 eV too low, and that of an oxide of Al and Ti 1.5 eV too high. So a change in the barrier for electrons between insulators was no better than predicting none.", "caveats": ["By our own rule, a cell is partly crystallised if its cations' strongest Bragg peak is over half a perfect crystal's. Glassy ones have 0.15 to 0.4 of it, and some lie between.", "The hybrid's gaps of these glasses can miss those of real films by about 2 eV either way. Silica's is 9.9 eV against a measured 8.9 (Afanas'ev and Stesmans, 2000), and MgO's barriers on GaN are 2.3 eV for holes and 0.1 for electrons, against a measured 1.2 and 2.8 (Supardan and colleagues, 2019)."], "quench_ps": 14.7, "partly_crystallised": false, "strongest_bragg_peak_of_the_cations": 0.409, "barriers_ev": {"electrons": -0.331, "holes": 2.18}, "r2scan_gap_at_one_k_point_ev": 1.516, "largest_force_left_ev_angstrom": 0.093, "structure_from_learned_potential": {"lattice_angstrom": [[9.228, 5.328, 0.0], [-9.228, 5.328, 0.0], [0.0, 0.0, 42.771]], "sites_fractional": [["Si", 0.9978, 0.5031, 0.6409], ["Si", 0.1631, 0.8322, 0.6407], ["Si", 0.9982, 0.9998, 0.6404], ["Si", 0.1662, 0.3353, 0.6398], ["Si", 0.3313, 0.6652, 0.6402], ["Si", 0.3313, 0.1642, 0.6406], ["Si", 0.4937, 0.5007, 0.6417], ["Si", 0.6684, 0.8361, 0.6417], ["Si", 0.4971, 0.9999, 0.6407], ["Si", 0.6628, 0.3309, 0.6406], ["Si", 0.83, 0.6678, 0.6401], ["Si", 0.8384, 0.1719, 0.6421], ["C", 0.1653, 0.6673, 0.6261], ["C", 0.3305, 0.9981, 0.6256], ["C", 0.1657, 0.1669, 0.6262], ["C", 0.3315, 0.5001, 0.6251], ["C", 0.5001, 0.8338, 0.6268], ["C", 0.4973, 0.334, 0.6266], ["C", 0.6631, 0.6671, 0.6266], ["C", 0.833, 0.0028, 0.6265], ["C", 0.6674, 0.1665, 0.6267], ["C", 0.8296, 0.4997, 0.626], ["C", 0.9976, 0.833, 0.6255], ["C", 0.0003, 0.3371, 0.6259], ["Si", 0.1663, 0.6667, 0.582], ["Si", 0.3326, 0.9994, 0.5818], ["Si", 0.1665, 0.1666, 0.582], ["Si", 0.3331, 0.4999, 0.5816], ["Si", 0.5003, 0.8335, 0.5823], ["Si", 0.4995, 0.3337, 0.5822], ["Si", 0.6658, 0.6667, 0.5822], ["Si", 0.833, 0.0006, 0.5822], ["Si", 0.6672, 0.1666, 0.5823], ["Si", 0.8326, 0.4998, 0.582], ["Si", 0.9996, 0.8333, 0.5818], ["Si", 0.9999, 0.334, 0.582], ["C", 0.1667, 0.5, 0.5673], ["C", 0.3333, 0.8333, 0.5673], ["C", 0.1667, 1.0, 0.5673], ["C", 0.3333, 0.3333, 0.5673], ["C", 0.5, 0.6667, 0.5673], ["C", 0.5, 0.1667, 0.5673], ["C", 0.6667, 0.5, 0.5673], ["C", 0.8333, 0.8333, 0.5673], ["C", 0.6667, 1.0, 0.5673], ["C", 0.8333, 0.3333, 0.5673], ["C", 0.0, 0.6667, 0.5673], ["C", 0.0, 0.1667, 0.5673], ["Si", 0.1667, 0.5, 0.523], ["Si", 0.3333, 0.8333, 0.523], ["Si", 0.1667, 1.0, 0.523], ["Si", 0.3333, 0.3333, 0.523], ["Si", 0.5, 0.6667, 0.523], ["Si", 0.5, 0.1667, 0.523], ["Si", 0.6667, 0.5, 0.523], ["Si", 0.8333, 0.8333, 0.523], ["Si", 0.6667, 1.0, 0.523], ["Si", 0.8333, 0.3333, 0.523], ["Si", 0.0, 0.6667, 0.523], ["Si", 0.0, 0.1667, 0.523], ["C", 0.1667, 0.6667, 0.5082], ["C", 0.3333, 0.0, 0.5082], ["C", 0.1667, 0.1667, 0.5082], ["C", 0.3333, 0.5, 0.5082], ["C", 0.5, 0.8333, 0.5082], ["C", 0.5, 0.3333, 0.5082], ["C", 0.6667, 0.6667, 0.5082], ["C", 0.8333, 0.0, 0.5082], ["C", 0.6667, 0.1667, 0.5082], ["C", 0.8333, 0.5, 0.5082], ["C", 0.0, 0.8333, 0.5082], ["C", 0.0, 0.3333, 0.5082], ["Si", 0.1667, 0.6667, 0.4641], ["Si", 0.3333, 0.0, 0.4641], ["Si", 0.1667, 0.1667, 0.4641], ["Si", 0.3333, 0.5, 0.4641], ["Si", 0.5, 0.8333, 0.4641], ["Si", 0.5, 0.3333, 0.4641], ["Si", 0.6667, 0.6667, 0.4641], ["Si", 0.8333, 0.0, 0.4641], ["Si", 0.6667, 0.1667, 0.4641], ["Si", 0.8333, 0.5, 0.4641], ["Si", 0.0, 0.8333, 0.4641], ["Si", 0.0, 0.3333, 0.4641], ["C", 1.0, 0.5, 0.4495], ["C", 0.1667, 0.8333, 0.4495], ["C", 0.0, 0.0, 0.4495], ["C", 0.1667, 0.3333, 0.4495], ["C", 0.3333, 0.6667, 0.4495], ["C", 0.3333, 0.1667, 0.4495], ["C", 0.5, 0.5, 0.4495], ["C", 0.6667, 0.8333, 0.4495], ["C", 0.5, 1.0, 0.4495], ["C", 0.6667, 0.3333, 0.4495], ["C", 0.8333, 0.6667, 0.4495], ["C", 0.8333, 0.1667, 0.4495], ["Si", 1.0, 0.5, 0.4052], ["Si", 0.1667, 0.8333, 0.4052], ["Si", 0.0, 0.0, 0.4052], ["Si", 0.1667, 0.3333, 0.4052], ["Si", 0.3333, 0.6667, 0.4052], ["Si", 0.3333, 0.1667, 0.4052], ["Si", 0.5, 0.5, 0.4052], ["Si", 0.6667, 0.8333, 0.4052], ["Si", 0.5, 1.0, 0.4052], ["Si", 0.6667, 0.3333, 0.4052], ["Si", 0.8333, 0.6667, 0.4052], ["Si", 0.8333, 0.1667, 0.4052], ["C", 0.1667, 0.6667, 0.3905], ["C", 0.3333, 0.0, 0.3905], ["C", 0.1667, 0.1667, 0.3905], ["C", 0.3333, 0.5, 0.3905], ["C", 0.5, 0.8333, 0.3905], ["C", 0.5, 0.3333, 0.3905], ["C", 0.6667, 0.6667, 0.3905], ["C", 0.8333, 0.0, 0.3905], ["C", 0.6667, 0.1667, 0.3905], ["C", 0.8333, 0.5, 0.3905], ["C", 0.0, 0.8333, 0.3905], ["C", 0.0, 0.3333, 0.3905], ["H", 0.1667, 0.6667, 0.3655], ["H", 0.3333, 0.0, 0.3655], ["H", 0.1667, 0.1667, 0.3655], ["H", 0.3333, 0.5, 0.3655], ["H", 0.5, 0.8333, 0.3655], ["H", 0.5, 0.3333, 0.3655], ["H", 0.6667, 0.6667, 0.3655], ["H", 0.8333, 0.0, 0.3655], ["H", 0.6667, 0.1667, 0.3655], ["H", 0.8333, 0.5, 0.3655], ["H", 0.0, 0.8333, 0.3655], ["H", 0.0, 0.3333, 0.3655], ["Si", 0.0036, 0.5054, 0.0], ["Si", 0.168, 0.8369, 0.0003], ["Si", 0.0005, 0.0046, 0.9977], ["Si", 0.1693, 0.3383, 0.9985], ["Si", 0.3371, 0.6708, 0.9985], ["Si", 0.334, 0.1684, 0.0015], ["Si", 0.507, 0.5036, 0.0001], ["Si", 0.6693, 0.8371, 0.0002], ["Si", 0.5014, 0.0019, 0.9986], ["Si", 0.6706, 0.337, 0.9996], ["Si", 0.8381, 0.671, 0.9998], ["Si", 0.8359, 0.1722, 0.9992], ["C", 0.17, 0.67, 0.0143], ["C", 0.3343, 0.0015, 0.0148], ["C", 0.1671, 0.1709, 0.0141], ["C", 0.3376, 0.5033, 0.0132], ["C", 0.5016, 0.8349, 0.0143], ["C", 0.5036, 0.3357, 0.0146], ["C", 0.6713, 0.6706, 0.0146], ["C", 0.8348, 0.0049, 0.0141], ["C", 0.6688, 0.17, 0.0139], ["C", 0.8363, 0.5035, 0.0148], ["C", 0.0016, 0.838, 0.0142], ["C", 0.003, 0.338, 0.0142], ["Si", 0.1673, 0.6672, 0.0586], ["Si", 0.3333, 0.9999, 0.0588], ["Si", 0.1661, 0.1673, 0.0584], ["Si", 0.334, 0.5005, 0.0582], ["Si", 0.5, 0.8334, 0.0584], ["Si", 0.5009, 0.3337, 0.0589], ["Si", 0.6676, 0.6674, 0.0588], ["Si", 0.8336, 0.0011, 0.0584], ["Si", 0.6671, 0.1671, 0.0583], ["Si", 0.8339, 0.5005, 0.0589], ["Si", 0.0001, 0.8344, 0.0585], ["Si", 0.0004, 0.334, 0.0586], ["C", 0.1667, 0.5, 0.0735], ["C", 0.3333, 0.8333, 0.0735], ["C", 0.1667, 1.0, 0.0735], ["C", 0.3333, 0.3333, 0.0735], ["C", 0.5, 0.6667, 0.0735], ["C", 0.5, 0.1667, 0.0735], ["C", 0.6667, 0.5, 0.0735], ["C", 0.8333, 0.8333, 0.0735], ["C", 0.6667, 1.0, 0.0735], ["C", 0.8333, 0.3333, 0.0735], ["C", 0.0, 0.6667, 0.0735], ["C", 0.0, 0.1667, 0.0735], ["Si", 0.1667, 0.5, 0.1177], ["Si", 0.3333, 0.8333, 0.1177], ["Si", 0.1667, 1.0, 0.1177], ["Si", 0.3333, 0.3333, 0.1177], ["Si", 0.5, 0.6667, 0.1177], ["Si", 0.5, 0.1667, 0.1177], ["Si", 0.6667, 0.5, 0.1177], ["Si", 0.8333, 0.8333, 0.1177], ["Si", 0.6667, 1.0, 0.1177], ["Si", 0.8333, 0.3333, 0.1177], ["Si", 0.0, 0.6667, 0.1177], ["Si", 0.0, 0.1667, 0.1177], ["C", 0.1667, 0.6667, 0.1325], ["C", 0.3333, 0.0, 0.1325], ["C", 0.1667, 0.1667, 0.1325], ["C", 0.3333, 0.5, 0.1325], ["C", 0.5, 0.8333, 0.1325], ["C", 0.5, 0.3333, 0.1325], ["C", 0.6667, 0.6667, 0.1325], ["C", 0.8333, 0.0, 0.1325], ["C", 0.6667, 0.1667, 0.1325], ["C", 0.8333, 0.5, 0.1325], ["C", 0.0, 0.8333, 0.1325], ["C", 0.0, 0.3333, 0.1325], ["Si", 0.1667, 0.6667, 0.1766], ["Si", 0.3333, 0.0, 0.1766], ["Si", 0.1667, 0.1667, 0.1766], ["Si", 0.3333, 0.5, 0.1766], ["Si", 0.5, 0.8333, 0.1766], ["Si", 0.5, 0.3333, 0.1766], ["Si", 0.6667, 0.6667, 0.1766], ["Si", 0.8333, 0.0, 0.1766], ["Si", 0.6667, 0.1667, 0.1766], ["Si", 0.8333, 0.5, 0.1766], ["Si", 0.0, 0.8333, 0.1766], ["Si", 0.0, 0.3333, 0.1766], ["C", 1.0, 0.5, 0.1912], ["C", 0.1667, 0.8333, 0.1912], ["C", 0.0, 0.0, 0.1912], ["C", 0.1667, 0.3333, 0.1912], ["C", 0.3333, 0.6667, 0.1912], ["C", 0.3333, 0.1667, 0.1912], ["C", 0.5, 0.5, 0.1912], ["C", 0.6667, 0.8333, 0.1912], ["C", 0.5, 1.0, 0.1912], ["C", 0.6667, 0.3333, 0.1912], ["C", 0.8333, 0.6667, 0.1912], ["C", 0.8333, 0.1667, 0.1912], ["Si", 1.0, 0.5, 0.2355], ["Si", 0.1667, 0.8333, 0.2355], ["Si", 0.0, 0.0, 0.2355], ["Si", 0.1667, 0.3333, 0.2355], ["Si", 0.3333, 0.6667, 0.2355], ["Si", 0.3333, 0.1667, 0.2355], ["Si", 0.5, 0.5, 0.2355], ["Si", 0.6667, 0.8333, 0.2355], ["Si", 0.5, 1.0, 0.2355], ["Si", 0.6667, 0.3333, 0.2355], ["Si", 0.8333, 0.6667, 0.2355], ["Si", 0.8333, 0.1667, 0.2355], ["C", 0.1667, 0.6667, 0.2502], ["C", 0.3333, 0.0, 0.2502], ["C", 0.1667, 0.1667, 0.2502], ["C", 0.3333, 0.5, 0.2502], ["C", 0.5, 0.8333, 0.2502], ["C", 0.5, 0.3333, 0.2502], ["C", 0.6667, 0.6667, 0.2502], ["C", 0.8333, 0.0, 0.2502], ["C", 0.6667, 0.1667, 0.2502], ["C", 0.8333, 0.5, 0.2502], ["C", 0.0, 0.8333, 0.2502], ["C", 0.0, 0.3333, 0.2502], ["H", 0.1667, 0.6667, 0.2752], ["H", 0.3333, 0.0, 0.2752], ["H", 0.1667, 0.1667, 0.2752], ["H", 0.3333, 0.5, 0.2752], ["H", 0.5, 0.8333, 0.2752], ["H", 0.5, 0.3333, 0.2752], ["H", 0.6667, 0.6667, 0.2752], ["H", 0.8333, 0.0, 0.2752], ["H", 0.6667, 0.1667, 0.2752], ["H", 0.8333, 0.5, 0.2752], ["H", 0.0, 0.8333, 0.2752], ["H", 0.0, 0.3333, 0.2752], ["O", 0.1642, 0.3487, 0.9598], ["O", 0.2133, 0.3837, 0.8437], ["Ti", 0.1683, 0.7308, 0.8683], ["Mg", 0.1549, 0.0154, 0.7074], ["O", 0.5724, 0.0602, 0.8555], ["O", 0.9031, 0.2554, 0.742], ["Ti", 0.2646, 0.0692, 0.8231], ["Ti", 0.5048, 0.0514, 0.7741], ["Ti", 0.5516, 0.3662, 0.8273], ["Mg", 0.5463, 0.8924, 0.7084], ["Mg", 0.8408, 0.6319, 0.8747], ["O", 0.5311, 0.505, 0.8469], ["Ti", 0.559, 0.6763, 0.7598], ["O", 0.4332, 0.7023, 0.7316], ["O", 0.007, 0.3717, 0.911], ["O", 0.6732, 0.8332, 0.962], ["O", 0.6889, 0.3539, 0.9606], ["O", 0.4011, 0.0477, 0.9054], ["O", 0.0199, 0.7945, 0.9], ["O", 0.2891, 0.6762, 0.8493], ["O", 0.1845, 0.1578, 0.9044], ["Ti", 0.6586, 0.5005, 0.9334], ["O", 0.4143, 0.4744, 0.7444], ["O", 0.6921, 0.3665, 0.8517], ["Mg", 0.0231, 0.1677, 0.9329], ["Mg", 0.0312, 0.9721, 0.8803], ["Mg", 0.8889, 0.3737, 0.8684], ["O", 0.4652, 0.157, 0.8013], ["O", 0.6928, 0.8945, 0.8456], ["O", 0.6993, 0.6614, 0.907], ["O", 0.8261, 0.5072, 0.725], ["O", 0.3481, 0.8729, 0.7768], ["O", 0.3333, 0.1695, 0.9636], ["Ti", 0.332, 0.5295, 0.7095], ["Ti", 0.2007, 0.5117, 0.9308], ["Ti", 0.4741, 0.1516, 0.709], ["O", 0.4818, 0.502, 0.6801], ["O", 0.981, 0.8278, 0.7245], ["O", 0.9018, 0.2024, 0.8495], ["Ti", 0.0371, 0.4527, 0.765], ["O", 0.6688, 0.0578, 0.7879], ["Mg", 0.4051, 0.8606, 0.9297], ["O", 0.143, 0.6132, 0.7959], ["O", 0.68, 0.8449, 0.6804], ["O", 0.1328, 0.9387, 0.792], ["O", 0.9947, 0.011, 0.9604], ["O", 0.9186, 0.0405, 0.7281], ["O", 0.825, 0.6696, 0.6787], ["Ti", 0.8116, 0.0633, 0.7638], ["O", 0.5882, 0.8821, 0.9044], ["O", 0.7253, 0.7674, 0.7914], ["O", 0.4369, 0.629, 0.7988], ["Ti", 0.9155, 0.8578, 0.8056], ["O", 0.3315, 0.6551, 0.6781], ["O", 0.4021, 0.2175, 0.8542], ["O", 0.5358, 0.507, 0.962], ["O", 0.8633, 0.1953, 0.6803], ["O", 0.5066, 0.3421, 0.9093], ["Ti", 0.8206, 0.8501, 0.7126], ["O", 0.3269, 0.0733, 0.7379], ["Ti", 0.0393, 0.2344, 0.7123], ["O", 0.004, 0.5124, 0.9608], ["O", 0.2234, 0.9101, 0.8478], ["O", 0.0993, 0.6639, 0.7409], ["Ti", 0.5524, 0.1831, 0.8783], ["Ti", 0.7868, 0.534, 0.7674], ["Mg", 0.8181, 0.3293, 0.7052], ["O", 0.8457, 0.6642, 0.9608], ["O", 0.9842, 0.5126, 0.679], ["O", 0.6815, 0.8815, 0.7423], ["Ti", 0.3422, 0.1674, 0.9226], ["Ti", 0.3505, 0.2739, 0.7544], ["O", 0.5833, 0.0873, 0.7322], ["O", 0.9967, 0.9989, 0.6784], ["O", 0.153, 0.8252, 0.9616], ["O", 0.8624, 0.4226, 0.7792], ["Ti", 0.721, 0.0251, 0.8709], ["O", 0.6962, 0.658, 0.7345], ["O", 0.1009, 0.0827, 0.8399], ["O", 0.9305, 0.6995, 0.7855], ["O", 0.6176, 0.46, 0.7885], ["O", 0.8377, 0.5093, 0.9135], ["O", 0.331, 0.6678, 0.9599], ["O", 0.1872, 0.2105, 0.7289], ["O", 0.1934, 0.6914, 0.9112], ["Ti", 0.9964, 0.675, 0.7059], ["O", 0.0978, 0.3656, 0.7929], ["O", 0.4978, 0.9981, 0.9618], ["O", 0.8814, 0.7937, 0.8444], ["O", 0.996, 0.5854, 0.8576], ["Mg", 0.6064, 0.7001, 0.83], ["O", 0.8684, 0.0002, 0.9007], ["Ti", 0.1497, 0.7742, 0.7775], ["Ti", 0.0515, 0.2184, 0.8257], ["Mg", 0.356, 0.3815, 0.8758], ["O", 0.7277, 0.2249, 0.9003], ["O", 0.1444, 0.8212, 0.679], ["Ti", 0.8432, 0.3364, 0.9342], ["O", 0.145, 0.4402, 0.7282], ["O", 0.8482, 0.1953, 0.9603], ["O", 0.2934, 0.2455, 0.7942], ["O", 0.1704, 0.3418, 0.678], ["O", 0.5308, 0.3204, 0.7311], ["O", 0.9341, 0.0581, 0.7933], ["O", 0.3135, 0.497, 0.9055], ["Mg", 0.6443, 0.495, 0.7036], ["Ti", 0.0162, 0.6953, 0.9347], ["O", 0.653, 0.3213, 0.6791], ["Ti", 0.2614, 0.5488, 0.8184], ["Ti", 0.7166, 0.8392, 0.9215], ["O", 0.331, 0.1463, 0.6786], ["O", 0.4914, 0.0019, 0.6787]]}, "structure_after_r2scan": {"lattice_angstrom": [[9.228, 5.328, 0.0], [-9.228, 5.328, 0.0], [0.0, 0.0, 42.771]], "sites_fractional": [["Si", 0.9978, 0.5017, 0.6405], ["Si", 0.162, 0.8311, 0.6404], ["Si", 0.0001, 0.003, 0.6404], ["Si", 0.1665, 0.3331, 0.6397], ["Si", 0.3313, 0.6632, 0.6407], ["Si", 0.3317, 0.1622, 0.6409], ["Si", 0.4926, 0.4971, 0.6416], ["Si", 0.6666, 0.8328, 0.6413], ["Si", 0.4964, 0.9971, 0.6408], ["Si", 0.6627, 0.3282, 0.6407], ["Si", 0.8278, 0.6651, 0.6403], ["Si", 0.8369, 0.1687, 0.6414], ["C", 0.1657, 0.6665, 0.6264], ["C", 0.3303, 0.9965, 0.6258], ["C", 0.1676, 0.1668, 0.6258], ["C", 0.331, 0.4986, 0.6253], ["C", 0.4991, 0.8316, 0.6269], ["C", 0.4976, 0.3318, 0.6269], ["C", 0.6617, 0.6643, 0.6266], ["C", 0.8322, 0.0003, 0.6265], ["C", 0.6663, 0.1641, 0.6267], ["C", 0.8292, 0.4982, 0.6262], ["C", 0.9961, 0.8327, 0.6262], ["C", 0.0001, 0.3353, 0.6261], ["Si", 0.1666, 0.6666, 0.582], ["Si", 0.3326, 0.9991, 0.5819], ["Si", 0.1672, 0.1667, 0.5818], ["Si", 0.333, 0.4997, 0.5816], ["Si", 0.4999, 0.833, 0.5822], ["Si", 0.4995, 0.3332, 0.5823], ["Si", 0.6655, 0.666, 0.5821], ["Si", 0.8329, 0.0, 0.5821], ["Si", 0.6669, 0.1661, 0.5822], ["Si", 0.8323, 0.4995, 0.582], ["Si", 0.9992, 0.8333, 0.5819], ["Si", 1.0, 0.3338, 0.5819], ["C", 0.1667, 0.5, 0.5673], ["C", 0.3333, 0.8333, 0.5673], ["C", 0.1667, 1.0, 0.5673], ["C", 0.3333, 0.3333, 0.5673], ["C", 0.5, 0.6667, 0.5673], ["C", 0.5, 0.1667, 0.5673], ["C", 0.6667, 0.5, 0.5673], ["C", 0.8333, 0.8333, 0.5673], ["C", 0.6667, 1.0, 0.5673], ["C", 0.8333, 0.3333, 0.5673], ["C", 0.0, 0.6667, 0.5673], ["C", 0.0, 0.1667, 0.5673], ["Si", 0.1667, 0.5, 0.523], ["Si", 0.3333, 0.8333, 0.523], ["Si", 0.1667, 1.0, 0.523], ["Si", 0.3333, 0.3333, 0.523], ["Si", 0.5, 0.6667, 0.523], ["Si", 0.5, 0.1667, 0.523], ["Si", 0.6667, 0.5, 0.523], ["Si", 0.8333, 0.8333, 0.523], ["Si", 0.6667, 1.0, 0.523], ["Si", 0.8333, 0.3333, 0.523], ["Si", 0.0, 0.6667, 0.523], ["Si", 0.0, 0.1667, 0.523], ["C", 0.1667, 0.6667, 0.5082], ["C", 0.3333, 0.0, 0.5082], ["C", 0.1667, 0.1667, 0.5082], ["C", 0.3333, 0.5, 0.5082], ["C", 0.5, 0.8333, 0.5082], ["C", 0.5, 0.3333, 0.5082], ["C", 0.6667, 0.6667, 0.5082], ["C", 0.8333, 0.0, 0.5082], ["C", 0.6667, 0.1667, 0.5082], ["C", 0.8333, 0.5, 0.5082], ["C", 0.0, 0.8333, 0.5082], ["C", 0.0, 0.3333, 0.5082], ["Si", 0.1667, 0.6667, 0.4641], ["Si", 0.3333, 0.0, 0.4641], ["Si", 0.1667, 0.1667, 0.4641], ["Si", 0.3333, 0.5, 0.4641], ["Si", 0.5, 0.8333, 0.4641], ["Si", 0.5, 0.3333, 0.4641], ["Si", 0.6667, 0.6667, 0.4641], ["Si", 0.8333, 0.0, 0.4641], ["Si", 0.6667, 0.1667, 0.4641], ["Si", 0.8333, 0.5, 0.4641], ["Si", 0.0, 0.8333, 0.4641], ["Si", 0.0, 0.3333, 0.4641], ["C", 1.0, 0.5, 0.4495], ["C", 0.1667, 0.8333, 0.4495], ["C", 0.0, 0.0, 0.4495], ["C", 0.1667, 0.3333, 0.4495], ["C", 0.3333, 0.6667, 0.4495], ["C", 0.3333, 0.1667, 0.4495], ["C", 0.5, 0.5, 0.4495], ["C", 0.6667, 0.8333, 0.4495], ["C", 0.5, 1.0, 0.4495], ["C", 0.6667, 0.3333, 0.4495], ["C", 0.8333, 0.6667, 0.4495], ["C", 0.8333, 0.1667, 0.4495], ["Si", 1.0, 0.5, 0.4052], ["Si", 0.1667, 0.8333, 0.4052], ["Si", 0.0, 0.0, 0.4052], ["Si", 0.1667, 0.3333, 0.4052], ["Si", 0.3333, 0.6667, 0.4052], ["Si", 0.3333, 0.1667, 0.4052], ["Si", 0.5, 0.5, 0.4052], ["Si", 0.6667, 0.8333, 0.4052], ["Si", 0.5, 1.0, 0.4052], ["Si", 0.6667, 0.3333, 0.4052], ["Si", 0.8333, 0.6667, 0.4052], ["Si", 0.8333, 0.1667, 0.4052], ["C", 0.1667, 0.6667, 0.3905], ["C", 0.3333, 0.0, 0.3905], ["C", 0.1667, 0.1667, 0.3905], ["C", 0.3333, 0.5, 0.3905], ["C", 0.5, 0.8333, 0.3905], ["C", 0.5, 0.3333, 0.3905], ["C", 0.6667, 0.6667, 0.3905], ["C", 0.8333, 0.0, 0.3905], ["C", 0.6667, 0.1667, 0.3905], ["C", 0.8333, 0.5, 0.3905], ["C", 0.0, 0.8333, 0.3905], ["C", 0.0, 0.3333, 0.3905], ["H", 0.1667, 0.6667, 0.3655], ["H", 0.3333, 0.0, 0.3655], ["H", 0.1667, 0.1667, 0.3655], ["H", 0.3333, 0.5, 0.3655], ["H", 0.5, 0.8333, 0.3655], ["H", 0.5, 0.3333, 0.3655], ["H", 0.6667, 0.6667, 0.3655], ["H", 0.8333, 0.0, 0.3655], ["H", 0.6667, 0.1667, 0.3655], ["H", 0.8333, 0.5, 0.3655], ["H", 0.0, 0.8333, 0.3655], ["H", 0.0, 0.3333, 0.3655], ["Si", 0.002, 0.5015, 0.0004], ["Si", 0.1665, 0.8333, 0.0005], ["Si", 0.9999, 0.0015, 0.9982], ["Si", 0.1681, 0.3346, 0.9992], ["Si", 0.3357, 0.6668, 0.9987], ["Si", 0.333, 0.1656, 0.002], ["Si", 0.5058, 0.5003, 0.0004], ["Si", 0.6685, 0.8338, 0.0007], ["Si", 0.5002, 0.9984, 0.9989], ["Si", 0.6693, 0.3332, 0.0004], ["Si", 0.837, 0.6675, 0.0002], ["Si", 0.8344, 0.1684, 0.0], ["C", 0.1691, 0.6671, 0.0143], ["C", 0.3333, 0.9987, 0.0148], ["C", 0.1665, 0.168, 0.0144], ["C", 0.3367, 0.5003, 0.0134], ["C", 0.5006, 0.8318, 0.0143], ["C", 0.5024, 0.3327, 0.0149], ["C", 0.6704, 0.6676, 0.0148], ["C", 0.834, 0.0018, 0.0143], ["C", 0.6673, 0.1665, 0.0142], ["C", 0.8352, 0.5005, 0.0149], ["C", 0.0009, 0.8351, 0.0143], ["C", 0.002, 0.3349, 0.0145], ["Si", 0.1672, 0.6667, 0.0587], ["Si", 0.333, 0.9992, 0.0588], ["Si", 0.166, 0.1668, 0.0586], ["Si", 0.334, 0.5, 0.0583], ["Si", 0.4998, 0.8328, 0.0585], ["Si", 0.5006, 0.3332, 0.059], ["Si", 0.6675, 0.6668, 0.0589], ["Si", 0.8334, 0.0005, 0.0585], ["Si", 0.6666, 0.1664, 0.0585], ["Si", 0.8337, 0.5, 0.059], ["Si", 1.0, 0.8338, 0.0586], ["Si", 0.0002, 0.3335, 0.0587], ["C", 0.1667, 0.5, 0.0735], ["C", 0.3333, 0.8333, 0.0735], ["C", 0.1667, 1.0, 0.0735], ["C", 0.3333, 0.3333, 0.0735], ["C", 0.5, 0.6667, 0.0735], ["C", 0.5, 0.1667, 0.0735], ["C", 0.6667, 0.5, 0.0735], ["C", 0.8333, 0.8333, 0.0735], ["C", 0.6667, 1.0, 0.0735], ["C", 0.8333, 0.3333, 0.0735], ["C", 0.0, 0.6667, 0.0735], ["C", 0.0, 0.1667, 0.0735], ["Si", 0.1667, 0.5, 0.1177], ["Si", 0.3333, 0.8333, 0.1177], ["Si", 0.1667, 1.0, 0.1177], ["Si", 0.3333, 0.3333, 0.1177], ["Si", 0.5, 0.6667, 0.1177], ["Si", 0.5, 0.1667, 0.1177], ["Si", 0.6667, 0.5, 0.1177], ["Si", 0.8333, 0.8333, 0.1177], ["Si", 0.6667, 1.0, 0.1177], ["Si", 0.8333, 0.3333, 0.1177], ["Si", 0.0, 0.6667, 0.1177], ["Si", 0.0, 0.1667, 0.1177], ["C", 0.1667, 0.6667, 0.1325], ["C", 0.3333, 0.0, 0.1325], ["C", 0.1667, 0.1667, 0.1325], ["C", 0.3333, 0.5, 0.1325], ["C", 0.5, 0.8333, 0.1325], ["C", 0.5, 0.3333, 0.1325], ["C", 0.6667, 0.6667, 0.1325], ["C", 0.8333, 0.0, 0.1325], ["C", 0.6667, 0.1667, 0.1325], ["C", 0.8333, 0.5, 0.1325], ["C", 0.0, 0.8333, 0.1325], ["C", 0.0, 0.3333, 0.1325], ["Si", 0.1667, 0.6667, 0.1766], ["Si", 0.3333, 0.0, 0.1766], ["Si", 0.1667, 0.1667, 0.1766], ["Si", 0.3333, 0.5, 0.1766], ["Si", 0.5, 0.8333, 0.1766], ["Si", 0.5, 0.3333, 0.1766], ["Si", 0.6667, 0.6667, 0.1766], ["Si", 0.8333, 0.0, 0.1766], ["Si", 0.6667, 0.1667, 0.1766], ["Si", 0.8333, 0.5, 0.1766], ["Si", 0.0, 0.8333, 0.1766], ["Si", 0.0, 0.3333, 0.1766], ["C", 1.0, 0.5, 0.1912], ["C", 0.1667, 0.8333, 0.1912], ["C", 0.0, 0.0, 0.1912], ["C", 0.1667, 0.3333, 0.1912], ["C", 0.3333, 0.6667, 0.1912], ["C", 0.3333, 0.1667, 0.1912], ["C", 0.5, 0.5, 0.1912], ["C", 0.6667, 0.8333, 0.1912], ["C", 0.5, 1.0, 0.1912], ["C", 0.6667, 0.3333, 0.1912], ["C", 0.8333, 0.6667, 0.1912], ["C", 0.8333, 0.1667, 0.1912], ["Si", 1.0, 0.5, 0.2355], ["Si", 0.1667, 0.8333, 0.2355], ["Si", 0.0, 0.0, 0.2355], ["Si", 0.1667, 0.3333, 0.2355], ["Si", 0.3333, 0.6667, 0.2355], ["Si", 0.3333, 0.1667, 0.2355], ["Si", 0.5, 0.5, 0.2355], ["Si", 0.6667, 0.8333, 0.2355], ["Si", 0.5, 1.0, 0.2355], ["Si", 0.6667, 0.3333, 0.2355], ["Si", 0.8333, 0.6667, 0.2355], ["Si", 0.8333, 0.1667, 0.2355], ["C", 0.1667, 0.6667, 0.2502], ["C", 0.3333, 0.0, 0.2502], ["C", 0.1667, 0.1667, 0.2502], ["C", 0.3333, 0.5, 0.2502], ["C", 0.5, 0.8333, 0.2502], ["C", 0.5, 0.3333, 0.2502], ["C", 0.6667, 0.6667, 0.2502], ["C", 0.8333, 0.0, 0.2502], ["C", 0.6667, 0.1667, 0.2502], ["C", 0.8333, 0.5, 0.2502], ["C", 0.0, 0.8333, 0.2502], ["C", 0.0, 0.3333, 0.2502], ["H", 0.1667, 0.6667, 0.2752], ["H", 0.3333, 0.0, 0.2752], ["H", 0.1667, 0.1667, 0.2752], ["H", 0.3333, 0.5, 0.2752], ["H", 0.5, 0.8333, 0.2752], ["H", 0.5, 0.3333, 0.2752], ["H", 0.6667, 0.6667, 0.2752], ["H", 0.8333, 0.0, 0.2752], ["H", 0.6667, 0.1667, 0.2752], ["H", 0.8333, 0.5, 0.2752], ["H", 0.0, 0.8333, 0.2752], ["H", 0.0, 0.3333, 0.2752], ["O", 0.1624, 0.3423, 0.9605], ["O", 0.2036, 0.3571, 0.8438], ["Ti", 0.1611, 0.7041, 0.8684], ["Mg", 0.1474, 0.9994, 0.706], ["O", 0.5659, 0.0318, 0.857], ["O", 0.8915, 0.2209, 0.7425], ["Ti", 0.2625, 0.0402, 0.8236], ["Ti", 0.5056, 0.0224, 0.7772], ["Ti", 0.5413, 0.3378, 0.8274], ["Mg", 0.5215, 0.8606, 0.7078], ["Mg", 0.8397, 0.6181, 0.8758], ["O", 0.5225, 0.4768, 0.8476], ["Ti", 0.5412, 0.6472, 0.7592], ["O", 0.4149, 0.6748, 0.7328], ["O", 0.0035, 0.3563, 0.9118], ["O", 0.6721, 0.8256, 0.9625], ["O", 0.686, 0.3462, 0.9613], ["O", 0.3958, 0.0313, 0.9063], ["O", 0.0146, 0.7792, 0.9003], ["O", 0.2741, 0.6445, 0.8477], ["O", 0.1834, 0.1496, 0.9048], ["Ti", 0.6529, 0.4868, 0.9341], ["O", 0.3979, 0.4472, 0.743], ["O", 0.6816, 0.3354, 0.8516], ["Mg", 0.0205, 0.1614, 0.9333], ["Mg", 0.0313, 0.9601, 0.8826], ["Mg", 0.8804, 0.3474, 0.868], ["O", 0.4602, 0.127, 0.8038], ["O", 0.6818, 0.8587, 0.847], ["O", 0.6953, 0.6472, 0.9074], ["O", 0.8329, 0.4971, 0.7267], ["O", 0.3484, 0.847, 0.782], ["O", 0.3322, 0.1657, 0.9639], ["Ti", 0.319, 0.5052, 0.708], ["Ti", 0.199, 0.5, 0.931], ["Ti", 0.4667, 0.1305, 0.7097], ["O", 0.4773, 0.4912, 0.6803], ["O", 0.9663, 0.8156, 0.7241], ["O", 0.8952, 0.1736, 0.8503], ["Ti", 0.027, 0.4027, 0.7655], ["O", 0.6706, 0.0337, 0.7905], ["Mg", 0.4049, 0.8503, 0.9305], ["O", 0.1397, 0.5761, 0.7908], ["O", 0.6719, 0.8333, 0.6803], ["O", 0.129, 0.912, 0.7926], ["O", 0.9948, 0.0067, 0.9609], ["O", 0.896, 0.0096, 0.7271], ["O", 0.8181, 0.6619, 0.6792], ["Ti", 0.8039, 0.0294, 0.7643], ["O", 0.5831, 0.8643, 0.9052], ["O", 0.7199, 0.7373, 0.7901], ["O", 0.4311, 0.5993, 0.799], ["Ti", 0.9083, 0.8244, 0.8041], ["O", 0.3356, 0.6532, 0.6789], ["O", 0.394, 0.1913, 0.8552], ["O", 0.5337, 0.5001, 0.9623], ["O", 0.8621, 0.1885, 0.6799], ["O", 0.5023, 0.3279, 0.91], ["Ti", 0.7955, 0.8161, 0.7124], ["O", 0.3122, 0.0535, 0.7368], ["Ti", 0.0209, 0.1982, 0.7097], ["O", 0.0012, 0.5056, 0.961], ["O", 0.2218, 0.8851, 0.8487], ["O", 0.1242, 0.6959, 0.7369], ["Ti", 0.5472, 0.16, 0.8784], ["Ti", 0.787, 0.4983, 0.7694], ["Mg", 0.8297, 0.3327, 0.7028], ["O", 0.8449, 0.6581, 0.9611], ["O", 0.9859, 0.5112, 0.6788], ["O", 0.662, 0.8521, 0.7434], ["Ti", 0.3399, 0.1549, 0.9232], ["Ti", 0.3382, 0.2468, 0.7533], ["O", 0.5598, 0.0511, 0.7348], ["O", 0.0068, 0.0184, 0.6784], ["O", 0.1497, 0.8172, 0.9617], ["O", 0.8547, 0.3843, 0.7816], ["Ti", 0.7141, 0.9961, 0.8705], ["O", 0.6771, 0.6335, 0.7328], ["O", 0.1023, 0.0602, 0.8414], ["O", 0.9322, 0.6664, 0.7861], ["O", 0.6167, 0.4357, 0.7898], ["O", 0.8326, 0.4962, 0.9143], ["O", 0.3289, 0.6596, 0.96], ["O", 0.1681, 0.1865, 0.7297], ["O", 0.1886, 0.6746, 0.9111], ["Ti", 0.9967, 0.6722, 0.7055], ["O", 0.0931, 0.3239, 0.7927], ["O", 0.4958, 0.9918, 0.962], ["O", 0.8735, 0.7652, 0.8429], ["O", 0.9864, 0.5607, 0.8585], ["Mg", 0.6038, 0.6691, 0.829], ["O", 0.8637, 0.9827, 0.9012], ["Ti", 0.1513, 0.7535, 0.7769], ["Ti", 0.0443, 0.1858, 0.8268], ["Mg", 0.3469, 0.359, 0.8762], ["O", 0.723, 0.2106, 0.9012], ["O", 0.1403, 0.8227, 0.6789], ["Ti", 0.8386, 0.3258, 0.9345], ["O", 0.1277, 0.4197, 0.7276], ["O", 0.8447, 0.1886, 0.9612], ["O", 0.2973, 0.2233, 0.7937], ["O", 0.1714, 0.3361, 0.6783], ["O", 0.5262, 0.2991, 0.7323], ["O", 0.9287, 0.0251, 0.7939], ["O", 0.3105, 0.482, 0.9058], ["Mg", 0.6358, 0.4728, 0.7037], ["Ti", 0.0117, 0.6828, 0.9358], ["O", 0.656, 0.316, 0.6796], ["Ti", 0.2522, 0.519, 0.8173], ["Ti", 0.7125, 0.8236, 0.9222], ["O", 0.3323, 0.1427, 0.6791], ["O", 0.4904, 0.9943, 0.6791]]}, "definitions": "The barrier for holes is the channel's valence edge less the insulator's, and that for electrons is the insulator's conduction edge less the channel's. By our own rule, the glass's valence edge passes over one filled level for every 20 anions, which in oxides usually puts it 0.2 to 0.7 eV under the highest, and with nitrogen can put it further. Its conduction edge passes over up to as many empty levels that are spread over fewer than ten atoms.", "run_times": ["r²SCAN and HSE06 on the channel's crystal (8 atoms): 8 s on 16 vCPUs (Intel Xeon).", "melt, quench and vibrations of the glass with PET-MAD, 6 runs (108 atoms): 1,388 to 2,891 s each on 4 vCPUs (AMD EPYC, Intel Xeon).", "r²SCAN relaxation of the glass in the DFT code, 6 runs (108 atoms): 123 to 564 s each on 16 vCPUs (AMD EPYC).", "levels of the glass in the DFT code, once with HSE06 and twice with dielectric-dependent PBE0, 6 runs (108 atoms): 455 to 733 s each on 16 vCPUs (AMD EPYC, Intel Xeon).", "melt and quench of the insulator on the channel with PET-MAD, 10 runs (280 atoms): 852 to 2,344 s each on 16 vCPUs (AMD EPYC, Intel Xeon).", "r²SCAN relaxation of the stack in the DFT code, 10 runs (376 atoms): 196 to 450 s each on 16 vCPUs (AMD EPYC, Intel Xeon)."]}